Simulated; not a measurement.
{"formula": "SrGe6N8", "space_group": "Imm2", "property": "Seebeck coefficient against doping and temperature", "of": {"carriers": "holes"}, "method": {"name": "Boltzmann equation at a constant relaxation time, on r²SCAN's bands with spin–orbit coupling", "program": "The DFT code and BoltzTraP2 26.3.1", "known_error": "In our only tests with gaps over 1 eV in r²SCAN, on three oxides and TiCoSb, whose gaps reach 2.2 eV, it fell short of all 14 measured coefficients, typically by a third."}, "notes": ["BoltzTraP2 interpolated the bands from 225 k-points that symmetry leaves distinct, and misses further points near the edges by about 1 meV.", "Each mass is that of one parabolic band with as many holes and the same conductivity or Seebeck coefficient.", "The values without an axis are for grains of all orientations side by side.", "While one sign of carrier conducts, the coefficient depends on how the relaxation time changes with energy, and not on its length. The second set of values has scattering in proportion to the density of states, which in doped crystals missed measurements by more, nearly always falling short, and sometimes had the wrong sign.", "The highest power factor is sought among the dopings of 10¹⁷ to 10²¹ per cm³ that give the coefficient the carriers' own sign, and leave the Fermi level within 0.5 eV of the gap.", "Doping only moves the Fermi level in the static crystal's bands, which is crude at 10²¹ per cm³. Phonon drag and polarons are left out, and whether the crystal can be so doped or so heated isn't calculated.", "The remaining notes are on the crystal's structure and ground state.", "The gap in r²SCAN is typically 20 to 30% too narrow, by our tests."], "values": {"net_doping_per_cm3": [1e+18, 1e+19, 1e+20, 1e+21], "seebeck_coefficient_microvolt_per_K": {"300 K": [673, 475, 282, 112], "600 K": [750, 552, 354, 160], "900 K": [784, 586, 388, 190]}, "seebeck_coefficient_with_scattering_by_density_of_states_microvolt_per_K": {"300 K": [600, 402, 211, 53], "600 K": [695, 496, 300, 113], "900 K": [746, 548, 350, 158]}, "seebeck_coefficient_by_axis_microvolt_per_K": {"a": {"300 K": [677, 479, 285, 112], "600 K": [748, 550, 352, 156], "900 K": [776, 578, 380, 179]}, "b": {"300 K": [637, 440, 250, 123], "600 K": [770, 572, 377, 201], "900 K": [852, 654, 456, 270]}, "c": {"300 K": [670, 472, 278, 106], "600 K": [751, 552, 355, 163], "900 K": [793, 595, 397, 202]}}, "conductivity_over_relaxation_time_1e18_per_ohm_m_s": {"300 K": [0.016, 0.16, 1.6, 13], "600 K": [0.011, 0.11, 1.1, 9.4], "900 K": [0.008, 0.08, 0.79, 7.0]}, "conductivity_over_relaxation_time_by_axis_1e18_per_ohm_m_s": {"a": {"300 K": [0.039, 0.39, 3.9, 33], "600 K": [0.027, 0.27, 2.7, 23], "900 K": [0.019, 0.19, 1.9, 17]}, "b": {"300 K": [0.0034, 0.034, 0.31, 2.1], "600 K": [0.0021, 0.021, 0.21, 1.8], "900 K": [0.0019, 0.019, 0.19, 1.8]}, "c": {"300 K": [0.006, 0.059, 0.58, 4.8], "600 K": [0.004, 0.04, 0.39, 3.4], "900 K": [0.0029, 0.029, 0.29, 2.6]}}, "fermi_level_below_the_valence_band_top_eV": {"300 K": [-0.14, -0.08, -0.01, 0.07], "600 K": [-0.34, -0.22, -0.1, 0.03], "900 K": [-0.57, -0.39, -0.21, -0.02]}, "conductivity_mass_in_electron_masses": {"300 K": [1.7, 1.7, 1.8, 2.1], "600 K": [2.5, 2.5, 2.6, 3.0], "900 K": [3.5, 3.5, 3.6, 4.0]}, "seebeck_mass_in_electron_masses": {"300 K": [4.0, 4.0, 4.1, 4.1], "600 K": [3.6, 3.6, 3.6, 3.3], "900 K": [3.2, 3.2, 3.2, 2.9]}, "highest_power_factor_over_relaxation_time_1e10_W_per_m_K2_s": {"300 K": 18, "600 K": 25, "900 K": 25}, "doping_at_that_power_factor_per_cm3": {"300 K": 5e+20, "600 K": 7e+20, "900 K": 1e+21}, "seebeck_coefficient_at_that_power_factor_microvolt_per_K": {"300 K": 155, "600 K": 188, "900 K": 193}, "gap_of_these_bands_eV": 3.42}, "structure": {"cell": {"a": 8.277, "b": 9.698, "c": 5.081}, "sites": [["Sr", "2a", 0, 0, 0], ["Ge", "4d", 0, 0.3754, 0.4875], ["Ge", "8e", 0.2054, 0.3406, -0.0003], ["N", "4c", 0.1989, 0, 0.5889], ["N", "4d", 0, 0.3088, 0.1457], ["N", "8e", 0.1871, 0.3096, 0.6407]], "relaxed_in": "r²SCAN", "starting_structure": "a guess, made by putting other elements into another crystal's structure, and relaxing or resizing it with learned potentials"}, "ground_state": {"method": "r²SCAN", "program": "dft", "energy_above_hull_meV_per_atom": 0, "magnetic_order": "none"}, "notes_on_the_results": {"notes": ["The bands have a gap of 3.42 eV, against a gap of 3.42 eV without spin–orbit coupling.", "Within 0.3 eV of their top, the valence bands have maxima at the zone-boundary point k = (0.5, 0.5, 0) (2 valleys), at the zone-boundary point k = (0, 0.5, 0.5) (2 valleys, 0.07 eV lower) and at the zone-boundary point k = (0, 0.5, 0.5) (2 valleys, 0.26 eV lower). Here k is in the reciprocal axes of the conventional cell. Valleys with a barrier of under 15 meV between them count as one."]}, "run_times": {"this_property": ["r²SCAN+SOC single point with band energies, 3 runs (15 atoms, 45 k-points): from 18 s (bands at 42 k-points) to 59 s (bands at 173 k-points) on 16 vCPUs (AMD EPYC), summing to 1.7 min.", "BoltzTraP2, band interpolation and Boltzmann transport (15 atoms, 18 bands, 225 irreducible k-points): 8 s on 4 vCPUs (AMD EPYC).", "BoltzTraP2, band interpolation and search for valleys (15 atoms, 18 bands, 225 irreducible k-points): 4 s on 4 vCPUs (AMD EPYC).", "Together these used 28 vCPU-minutes."]}}